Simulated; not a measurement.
{"formula": "NaB3H8", "space_group": "Pmn2_1", "property": "Seebeck coefficient against doping and temperature", "of": {"carriers": "holes"}, "method": {"name": "Boltzmann equation at a constant relaxation time, on HSE06's bands with spin–orbit coupling", "program": "The DFT code and BoltzTraP2 26.3.1", "known_error": "In our only tests with gaps over 1 eV in r²SCAN, on three oxides and TiCoSb, whose gaps reach 2.2 eV, it fell short of all 14 measured coefficients, typically by a third. Our tests had bands that were fitted to HSE06's levels at fewer k-points."}, "notes": ["Each mass is that of one parabolic band with as many holes and the same conductivity or Seebeck coefficient.", "The values without an axis are for grains of all orientations side by side.", "While one sign of carrier conducts, the coefficient depends on how the relaxation time changes with energy, and not on its length. The second set of values has scattering in proportion to the density of states, which in doped crystals missed measurements by more, nearly always falling short, and sometimes had the wrong sign.", "Doping only moves the Fermi level in the static crystal's bands, which is crude at 10²¹ per cm³. Phonon drag and polarons are left out, and whether the crystal can be so doped or so heated isn't calculated.", "The remaining notes are on the crystal's structure and ground state.", "The gap in r²SCAN+rVV10 is typically 20 to 30% too narrow, by our tests."], "caution": "Some of these results are doubtful; see the notes after them.", "structure": {"cell": {"a": 7.587, "b": 5.768, "c": 4.394}, "sites": [["Na", "2a", 0, 0.0698, 0], ["B", "2a", 0, 0.496, 0.3828], ["B", "4b", 0.117, 0.7478, 0.5036], ["H", "2a", 0, 0.3206, 0.5338], ["H", "2a", 0, 0.4669, 0.1116], ["H", "4b", 0.1747, 0.7689, 0.7575], ["H", "4b", 0.1806, 0.5525, 0.4315], ["H", "4b", 0.1845, 0.8719, 0.3156]], "relaxed_in": "r²SCAN+rVV10", "starting_structure": "a measured one from the Crystallography Open Database"}, "values": {"net_doping_per_cm3": [1e+18, 1e+19, 1e+20, 1e+21], "seebeck_coefficient_microvolt_per_K": {"300 K": [680, 482, 285, 104], "600 K": [757, 559, 361, 171], "900 K": [802, 603, 405, 211]}, "seebeck_coefficient_with_scattering_by_density_of_states_microvolt_per_K": {"300 K": [649, 450, 253, 64], "600 K": [710, 512, 314, 119], "900 K": [755, 557, 359, 164]}, "seebeck_coefficient_by_axis_microvolt_per_K": {"a": {"300 K": [701, 503, 305, 118], "600 K": [776, 578, 380, 187], "900 K": [814, 615, 417, 220]}, "b": {"300 K": [663, 464, 267, 83], "600 K": [729, 530, 332, 139], "900 K": [770, 572, 374, 178]}, "c": {"300 K": [731, 533, 336, 152], "600 K": [816, 618, 420, 224], "900 K": [855, 656, 458, 260]}}, "conductivity_over_relaxation_time_1e18_per_ohm_m_s": {"300 K": [0.01, 0.1, 1.0, 9.2], "600 K": [0.0082, 0.081, 0.81, 7.3], "900 K": [0.0063, 0.063, 0.62, 5.7]}, "conductivity_over_relaxation_time_by_axis_1e18_per_ohm_m_s": {"a": {"300 K": [0.0093, 0.093, 0.94, 9.9], "600 K": [0.0088, 0.088, 0.88, 8.4], "900 K": [0.0073, 0.073, 0.73, 6.9]}, "b": {"300 K": [0.018, 0.18, 1.8, 14], "600 K": [0.012, 0.12, 1.2, 10], "900 K": [0.0083, 0.083, 0.82, 7.0]}, "c": {"300 K": [0.0025, 0.025, 0.26, 3.3], "600 K": [0.0032, 0.032, 0.32, 3.4], "900 K": [0.0032, 0.032, 0.32, 3.2]}}, "fermi_level_below_the_valence_band_top_eV": {"300 K": [-0.15, -0.09, -0.02, 0.07], "600 K": [-0.35, -0.23, -0.11, 0.03], "900 K": [-0.57, -0.39, -0.21, -0.02]}, "conductivity_mass_in_electron_masses": {"300 K": [2.8, 2.8, 2.8, 3.1], "600 K": [3.5, 3.5, 3.5, 3.9], "900 K": [4.5, 4.5, 4.5, 4.9]}, "seebeck_mass_in_electron_masses": {"300 K": [4.2, 4.2, 4.2, 3.8], "600 K": [3.9, 3.9, 3.8, 3.7], "900 K": [3.6, 3.6, 3.6, 3.5]}, "highest_power_factor_over_relaxation_time_1e10_W_per_m_K2_s": {"300 K": 11, "600 K": 21, "900 K": 25}, "doping_at_that_power_factor_per_cm3": {"300 K": 4e+20, "600 K": 1e+21, "900 K": 1e+21}, "seebeck_coefficient_at_that_power_factor_microvolt_per_K": {"300 K": 162, "600 K": 174, "900 K": 211}, "gap_of_these_bands_eV": 6.94}, "ground_state": {"method": "r²SCAN+rVV10", "program": "dft", "energy_above_hull_meV_per_atom": 56, "magnetic_order": "none"}, "notes_on_the_results": {"notes": ["HSE06's levels were calculated at every k-point. A rough fit to them, from r²SCAN's bands, served only to choose the first of those k-points.", "The bands have a gap of 6.94 eV, against a gap of 6.17 eV in r²SCAN with spin–orbit coupling.", "Within 0.3 eV of their top, the valence bands have maxima at the zone-boundary point k = (0, 0.5, 0) (one valley), at Γ (one valley, 0.09 eV lower) and at a point near k = (0, 0.24, 0) (2 valleys, 0.19 eV lower). Here k is in the reciprocal axes of the conventional cell. Valleys with a barrier of under 15 meV between them count as one. Where two bands cross, the interpolation can make the crossing look like a valley.", "The sums count the calculated bands' states within 1.2 eV of the band edges, with BoltzTraP2's limit on the Fermi function's argument (fd._FD_XMAX) set to 60. For the second set, our script finds the mean squared velocity at each energy in bins of 0.005 meV, on up to eight randomly shifted k-meshes.", "BoltzTraP2 interpolated the bands from 165 k-points that symmetry leaves distinct, and misses further points near the edges by about 1 meV. As a check, the sums were repeated with those further points in the interpolation, with other random shifts. That changes the given tables of Seebeck coefficients and conductivities by 1% or less, with a coefficient's size taken as at least 86 μV/K and at most 500.", "The highest power factor is sought among the dopings of 10¹⁷ to 10²¹ per cm³ that give the coefficient the carriers' own sign, and leave the Fermi level within 0.5 eV of the gap. At 900 K it is still rising at one of those limits.", "The remaining notes are on the crystal's structure and ground state.", "Its volume ends 8% smaller than in the measured structure from which it began, which is beyond the usual error."]}, "run_times": {"this_property": ["r²SCAN single point, 2 runs (24 atoms): 11 s (48 k-points) and 23 s (200 k-points) on 4 vCPUs (AMD EPYC).", "r²SCAN single point with band energies (24 atoms, 48 k-points, bands at 87 k-points): 10 s on 16 vCPUs (AMD EPYC).", "r²SCAN single point with band energies (24 atoms, 48 k-points, bands at 25 k-points): 11 s on 4 vCPUs (AMD EPYC).", "r²SCAN+SOC single point with band energies, 5 runs (24 atoms, 48 k-points): from 7 s (bands at 14 k-points) to 18 s (bands at 139 k-points) on 16 vCPUs, summing to 59 s.", "Gaussian-process model of a hybrid's correction to the bands, 4 runs: 1 to 2 s each on 4 vCPUs (AMD EPYC), summing to 6 s.", "HSE06+SOC single point with band energies, 3 runs (24 atoms, 32 k-points, light settings): from 80 s (bands at 20 k-points) to 1.7 min (bands at 28 k-points) on 16 vCPUs (AMD EPYC), summing to 4.4 min.", "HSE06+SOC single point with band energies (24 atoms, 32 k-points, bands at 215 k-points, light settings): 20 min on 16 vCPUs (Intel Xeon).", "BoltzTraP2, band interpolation and Boltzmann transport, 2 runs (24 atoms, 10 bands): 26 s (165 irreducible k-points) and 29 s (201 irreducible k-points) on 4 vCPUs (AMD EPYC).", "BoltzTraP2, band interpolation and search for valleys (24 atoms, 10 bands, 165 irreducible k-points): 4 s on 4 vCPUs (AMD EPYC).", "Together these used 6.9 vCPU-hours."]}}